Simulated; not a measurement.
{"formula": "BaTi4O9", "space_group": "Pmmn", "property": "point defect", "of": {"defect": "K on Ba's site"}, "method": {"name": "DD-RSH-CAM supercell at one k-point, with the atoms relaxed from where r²SCAN left them after a search in PBEsol, and corrected for its size, with r²SCAN's changes of energy in a larger supercell of 224 atoms", "program": "VASP 6.6.1, with our DFT code for the band gap and the permittivities, and pydefect 0.10.1 for the correction", "known_error": "Four deep acceptors' levels were 0.4 to 1.2 eV deeper than measured; those tests had no larger supercell and no relaxation in the hybrid."}, "notes": ["Charges from +3 to −1 were calculated, in a supercell of 112 atoms whose images lie 9.9 Å apart. There, at one mean-value k-point, away from Γ, VASP relaxed 27 defect structures with PBEsol, and then, with r²SCAN, the best at each charge that the defect held. A relaxation stops, often at its first step in the second functional, once it is predicted to gain under 4 meV more in the first or 8 meV in the second, and that gain is counted. One that runs out of steps may have up to 50 meV left. The size correction (after Kumagai and Oba) uses a static permittivity of 37 to 57 by axis.", "This K has no valence electron left to give once the defect's charge is −1, so at +3 the further holes are on the host's atoms. Only the nearest neighbours are listed, so longer bonds may be left out.", "The remaining notes are on the crystal's structure and ground state.", "In a wide-gap oxide of Ti, V, Nb, Ta, Mo or W, the gap in r²SCAN is typically 0 to 15% below the measured edge of absorption, by our tests."], "caution": "Some of these results are doubtful; see the notes after them.", "values": {"host_band_gap_eV": 5.68, "stable_charges": null, "transition_levels": [{"charges": "+3/+2", "above_valence_band_eV": 0.34, "below_conduction_band_eV": 5.34}, {"charges": "+2/-1", "above_valence_band_eV": null, "below_conduction_band_eV": null}]}, "structure": {"origin_choice": 2, "cell": {"a": 3.786, "b": 14.571, "c": 6.323}, "sites": [["Ba", "2a", 0.25, 0.25, 0.2118], ["Ti", "4e", 0.25, 0.538, 0.695], ["Ti", "4e", 0.25, 0.6284, 0.248], ["O", "2b", 0.25, 0.75, 0.1604], ["O", "4e", 0.25, 0.0104, 0.3485], ["O", "4e", 0.25, 0.0994, 0.7593], ["O", "4e", 0.25, 0.5956, 0.938], ["O", "4e", 0.25, 0.6511, 0.5431]], "relaxed_in": "r²SCAN", "starting_structure": "a calculated one from the Materials Project"}, "ground_state": {"method": "r²SCAN", "program": "our DFT code", "energy_above_hull_meV_per_atom": 9, "magnetic_order": "none"}, "notes_on_the_results": {"notes": ["VASP then relaxed the perfect cell and five of the defect's structures in DD-RSH-CAM, on the same lattice. The perfect cell's atoms moved by up to 0.08 Å, which gained 0.42 eV, and the defect's structures were given the same moves beforehand. The valence-band top is the perfect cell's highest level, moved by r²SCAN's step from its k-point to the true top. The gap of 5.68 eV is DD-RSH-CAM's by our DFT code on r²SCAN's structure, plus the 0.07 eV by which relaxing widened it at the cell's k-point. DD-RSH-CAM's share of exact exchange falls from 100% at short range to 19% at long range, which is the inverse of the crystal's electronic permittivity, and is half way between at 0.3 Å. Where a band edge is made of d levels whose shell isn't full, DD-RSH-CAM's gap can be far too wide: by 1 to 3 eV in the monoxides from MnO to NiO (Liu et al., 2020, J. Phys.: Condens. Matter 32, 015502). In our tests it is 0.7 eV too wide in TiO₂, whose shell is empty, and in LiCoO₂, whose cobalt has no moment, it is 6.5 eV where HSE06 gives 4.2.", "The study in r²SCAN has these doubts. The closed shell at a charge of +1 came out unstable beside a stable open one, from whose structure it wasn't started. So a lower form or spin of it may have been missed, and its energy and levels aren't settled. The hybrid started only from its structures, so a level beside a charge of +1 isn't settled here either.", "With r²SCAN, VASP also relaxed the states that are stable or nearly so in a larger supercell, of 224 atoms whose images lie 14.7 Å apart, and corrected them likewise. That changed their energies by +0.13 eV at +2, 0.00 eV at +1, +0.03 eV at 0 and 0.00 eV at −1. DD-RSH-CAM wasn't run in that cell, and its energies at those charges are given the same changes.", "As the Fermi level rises through the gap, the defect's charge seems to go from +3 to +2, then −1. (+3/+2) lies 0.34 eV above the valence-band top and 5.34 eV below the conduction-band bottom. (+2/−1) isn't settled, and came out 1.93 eV above the valence-band top and 3.76 eV below the conduction-band bottom. It takes more than one electron at once (negative U), and there the charge +1 lies 0.24 eV higher and 0 lies 0.22 eV higher.", "Counting from the valence-band top, the study from r²SCAN's energies, in HSE06's gap of 4.4 eV, has (+2/−1) at 1.10 eV. That puts (+2/−1) 3.33 eV below HSE06's conduction-band bottom. Not all of that study's levels are settled.", "At a charge of −1, it has 10 O at 2.87 to 3.22 Å, where Ba had 10 O at 2.83 to 3.14 Å. At a charge of +2, with one unpaired electron and 93% of the atoms' spin on two O, it has 12 O at 2.86 to 3.43 Å, where Ba had 10 O at 2.83 to 3.14 Å, and lies 0.3 Å off the site, and 2 O atoms have moved 0.9 Å off their sites, and two O have formed a bond of 1.30 Å. At a charge of +3, it has 12 O at 2.64 to 3.19 Å, where Ba had 10 O at 2.83 to 3.14 Å, and lies 0.6 Å off the site, and 2 O atoms have moved 0.8 to 1.1 Å towards the defect's site, and two O have formed a bond of 1.20 Å.", "At a charge of +1 it can rearrange, but the best such structure that was found misses being stable by 0.24 eV where it comes nearest: it has 10 O at 2.68 to 3.20 Å, where Ba had 10 O at 2.83 to 3.14 Å, and two O have formed a bond of 1.46 Å.", "The defect's own relaxation in DD-RSH-CAM gained 1.18 eV at +3, 0.46 eV at +2, 0.11 eV at +1, 0.09 eV at 0 and 0.04 eV at −1.", "The following capture's numbers are only for information, and aren't settled, since one of its two states isn't counted as stable. At a charge of 0 the defect can capture an electron from the conduction-band bottom, which frees 3.97 eV. The atoms then move, by 2.8 amu^½ Å in mass-weighted distance, and give 1.42 eV to phonons, so the emission peaks at 2.55 eV. Of that relaxation, 0.21 eV is the correction for the cell's size, mostly for the ions' polarisation beyond it. The motion and its forces are only those within the cell. By the forces that set off that motion, the phonons' mean energy is 67 meV, and so the Huang–Rhys factor is 21. That makes the band 0.73 eV wide at half its height in the cold, and 0.78 eV at 300 K. The two states' parabolas cross 1.1 eV up, which is the classical barrier to capture without light. Any error in DD-RSH-CAM's gap passes into these energies. This capture is at the level (0/−1), 1.71 eV above the valence-band top and 3.97 eV below the conduction-band bottom. That isn't among the levels above, since the state at a charge of 0 misses being stable by 0.22 eV where it comes nearest. In that state, with one unpaired electron and 71% of the atoms' spin on one O, it has 10 O at 2.83 to 3.32 Å, where Ba had 10 O at 2.83 to 3.14 Å.", "The larger supercell raises the level (+3/+2) by 0.13 eV, or 2% of the gap. That move may be false, since the charge +3 wasn't run there and got no change."]}, "run_times": {"this_property": ["Our DFT code, r²SCAN DFPT permittivity and Born charges with their ground state (28 atoms, 24 k-points, further k-points of its own for the field's response): 24 s on 16 vCPUs (AMD EPYC).", "Our DFT code, RPA@r²SCAN dielectric matrix at one q-point with its ground state (28 atoms, 4 k-points, 1,455 empty bands, 150 eV screening cutoff): 68 s on 16 vCPUs (AMD EPYC).", "Our DFT code, DD-RSH-CAM single point (28 atoms, 18 k-points): 82 s on 16 vCPUs (AMD EPYC).", "Our DFT code, DD-RSH-CAM's screened stand-in single point with band energies (28 atoms, 18 k-points, bands at 8 k-points): 3.9 min on 16 vCPUs (AMD EPYC).", "Our DFT code, r²SCAN single point (28 atoms, 24 k-points): 21 s on 4 vCPUs (AMD EPYC).", "Our DFT code, HSE06 single point with band energies (28 atoms, 18 k-points, bands at 8 k-points): 3.5 min on 16 vCPUs (AMD EPYC).", "Our DFT code, r²SCAN single point with band energies (28 atoms, 64 k-points, bands at 4 k-points): 36 s on 4 vCPUs (AMD EPYC).", "Our DFT code, r²SCAN DFPT Γ-point phonons, permittivity and Born charges with their ground state (28 atoms, 24 k-points, further k-points of its own for the field's response): 1.8 min on 16 vCPUs (Intel Xeon).", "pydefect, finite-size charge corrections, 43 runs: 2 to 5 s each on 4 vCPUs, summing to 2.1 min.", "Its runs, timed or not, include those on the perfect crystal, and the semilocal search for the defect's structures."]}}